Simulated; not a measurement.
{"formula": "KCdZnBr5", "space_group": "C2/c", "property": "relaxed structure and formation energy", "method": {"name": "r²SCAN+rVV10", "program": "dft"}, "notes": ["A learned potential took the relaxation's first steps, and DFT finished it. No distortion of lower symmetry was looked for, except any that an order of spins or orbitals brings, so the crystal may be unstable against one.", "The hull is built from a list of measured and predicted phases of these elements, in the same method. Most of those were relaxed by a learned potential and then loosely by DFT, which in a few left the potential's cell as it was.", "A label such as Br1 counts that element's sites, in the structure's order.", "The formation energy is relative to bcc K, hcp Cd, hcp Zn and solid Br₂.", "Our list of phases has no other structure of this formula, so none was compared.", "The gap of a halide in r²SCAN+rVV10 is typically 25 to 35% too narrow, by our tests."], "structure": {"cell": {"a": 9.116, "b": 12.126, "c": 9.65, "beta": 112.32}, "sites": [["K", "4e", 0, 0.3552, 0.25], ["Cd", "4a", 0, 0, 0], ["Zn", "4e", 0, 0.6849, 0.25], ["Br", "4e", 0, 0.0887, 0.25], ["Br", "8f", 0.1273, 0.207, 0.6196], ["Br", "8f", 0.1817, 0.4284, 0.9485]], "relaxed_in": "r²SCAN+rVV10", "before_relaxation": {"source": "a calculated one from the Alexandria database", "space_group": "C2/c", "cell": {"a": 9.397, "b": 12.417, "c": 9.934, "beta": 113.2}, "sites": [["K", "4e", 0, 0.3512, 0.25], ["Cd", "4a", 0, 0, 0], ["Zn", "4e", 0, 0.6861, 0.25], ["Br", "4e", 0, 0.0856, 0.25], ["Br", "8f", 0.1206, 0.207, 0.6173], ["Br", "8f", 0.1824, 0.431, 0.9393]]}}, "values": {"formation_energy_eV_per_atom": -1.257, "energy_above_hull_meV_per_atom": 26, "cohesive_energy_eV_per_atom": 2.68, "band_gap_eV": 3.22, "gap_is_direct": false, "least_direct_gap_eV": 3.26, "density_g_per_cm3": 4.15, "volume_Å3_per_atom": 30.84, "magnetic_order": "none", "dimensions_of_bonding": 3, "is_polar": false, "nearest_neighbours_Å": {"Zn–Br": 2.4, "Cd–Br": 2.64, "K–Br": 3.23}, "neighbours": {"K": "9 Br (5 at 3.23 to 3.30 and 4 at 3.76 to 3.96 Å)", "Cd": "6 Br (2 at 2.64, 2 at 2.82 and 2 at 2.89 Å) [CdBr₆ octahedron, angles 82 to 98°]", "Zn": "4 Br (2 at 2.40 and 2 at 2.43 Å) [ZnBr₄ tetrahedron, angles 102 to 114°]", "Br1": "2 Cd at 2.64 Å (132° apart) and 1 K at 3.23 Å", "Br2": "1 Zn at 2.40 Å, 1 Cd at 2.82 Å (Zn–Br–Cd 120°) and 2 K at 3.23 and 3.76 Å", "Br3": "1 Zn at 2.43 Å, 1 Cd at 2.89 Å (Zn–Br–Cd 130°) and 2 K at 3.30 and 3.96 Å"}, "shortest_distances_of_other_pairs_Å": {"K–Zn": 4.0}, "lowest_mixture_of_other_formulas": [{"formula": "KCdBr3", "space_group": "Pnma", "share_of_atoms": 0.625, "formation_energy_eV_per_atom": -1.446, "structure_is_by_analogy": true}, {"formula": "ZnBr2", "space_group": "I4_1/acd", "share_of_atoms": 0.375, "formation_energy_eV_per_atom": -1.011, "structure_is_from": "the Materials Project"}], "energy_above_that_mixture_meV_per_atom": 26}, "notes_on_the_results": {"notes": ["Through its 6 Br, Cd shares corners with 2 Cd (Cd–Br–Cd 132°) and 4 Zn. Through its 4 Br, Zn shares corners with 4 Cd. That count leaves out K.", "No moments survive from a start with parallel spins.", "The band gap is indirect, from a point near k = (0, 0.34, 0) to Γ. At their nearest, the two edges' k-points lie 0.18 Å⁻¹ apart. The least direct gap lies at Γ. Here k is in the reciprocal axes of the conventional cell."], "on_the_method": {"known_error": "On compounds with a large volume per atom in our tests, it missed measured formation enthalpies by 0.06 eV per atom and volumes by 1.7% on average. Its competing phases and elements may have used any of our builds. Put on one zero, their energies agreed within 0.13 meV per atom in nine of ten, but about one magnetic run in fifty ended in another state."}}, "run_times": {"relaxation_and_ground_state": ["The learned potential PET-MAD, first guess at the structure, which DFT may not use (16 atoms): 16 s on 4 vCPUs (AMD EPYC).", "r²SCAN+rVV10 single point, 2 runs (16 atoms): 7 s (3×3×3 k-mesh, spin-polarised) and 10 s (84 k-points) on 16 vCPUs (Intel Xeon).", "r²SCAN+rVV10 relaxation (16 atoms, 3×3×3 k-mesh, 5 steps): 17 s on 16 vCPUs (Intel Xeon).", "r²SCAN+rVV10 single point with band energies, 2 runs (16 atoms, 3×3×3 k-mesh): 13 s (bands at 56 k-points) and 19 s (bands at 40 k-points) on 16 vCPUs (Intel Xeon).", "Together these used 19 vCPU-minutes."]}}